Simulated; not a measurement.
{"material": "amorphous Al₀.₈La₀.₂O₁.₅ on 4H-SiC", "family": "amorphous insulators on GaN and silicon carbide", "design": {"channel": "4H-SiC", "host": "Al", "guest": "La", "share": 0.2, "nitrogen": 0}, "what": "one cell of amorphous Al₀.₈La₀.₂O₁.₅", "formula": "Al37La9O69", "method": "Quenched from the melt with the learned potential PET-MAD, which also gave the vibrations, and relaxed with its cell in r²SCAN (our DFT code). The gap with vibrations is from one snapshot, so its difference from the gap at rest is noisy. A gap is at Γ. It passes over one filled level for every 20 anions, and up to as many empty ones that are spread over fewer than ten atoms. Our DFT code is version 0.2.0, and VASP is version 6.6.1, in our patched build r10. PET-MAD gives forces in two ways, as the gradient of its energy and by a quicker direct prediction, which needn't agree with it. This cell was quenched with the gradient, and the glasses in the method's own check against measurements with the direct forces. The optical permittivity is from r²SCAN in VASP.", "check_against_measurements": {"summary": "Barriers for holes were compared with 18 photoemission values from three groups, mostly of simple oxides on GaN. A change of insulator within one group's values was 0.63 eV off, against 1.03 eV for predicting no change, but among the metal oxides alone it was hardly better than predicting no change. Barriers for electrons failed the same check (1.6 eV off, no better than no change), and oxynitrides, the interface's own dipole and the other properties are unchecked.", "properties": {"barrier for holes": {"bar": "missed, with an error in a change of 0.63 eV, where 0.5 was allowed and predicting no change gives 1.03", "least_change_taken_as_resolved": "0.65 eV"}}, "failed": {"barrier for electrons": "an error in a change of 1.63 eV, against a bar of 0.50 and 1.60 for predicting no change"}}, "known_limit": "Against 12 measured cases on GaN and SiC, ten of this method's conduction edges were within about 0.8 eV, as often high as low. MgO's was about 3 eV too low, and that of an oxide of Al and Ti 1.5 eV too high. So a change in the barrier for electrons between insulators was no better than predicting none.", "caveats": ["By our own rule, a cell is partly crystallised if its cations' strongest Bragg peak is over half a perfect crystal's. Glassy ones have 0.15 to 0.4 of it, and some lie between.", "The hybrid's gaps of these glasses can miss those of real films by about 2 eV either way. Silica's is 9.9 eV against a measured 8.9 (Afanas'ev and Stesmans, 2000), and MgO's barriers on GaN are 2.3 eV for holes and 0.1 for electrons, against a measured 1.2 and 2.8 (Supardan and colleagues, 2019)."], "quench_ps": 13.8, "partly_crystallised": false, "density_g_cm3": 3.81, "optical_permittivity_zz": 2.961, "gap_ev": {"r2scan": 4.172, "hse06": 5.242, "dielectric_dependent_pbe0": 6.819, "dielectric_dependent_pbe0_with_vibrations": 6.611}, "cations": {"Al": {"anions_around": 4.351, "median_bond_angstrom": 1.795}, "La": {"anions_around": 7.333, "median_bond_angstrom": 2.524}}, "largest_force_left_ev_angstrom": 0.049, "structure_from_learned_potential": {"lattice_angstrom": [[11.375, 0.0, 0.0], [0.0, 11.375, 0.0], [0.0, 0.0, 11.375]], "sites_fractional": [["La", 0.5064, 0.0833, 0.5557], ["Al", 0.8506, 0.1287, 0.1549], ["Al", 0.8371, 0.4412, 0.9219], ["Al", 0.8493, 0.5353, 0.4119], ["Al", 0.72, 0.9271, 0.8408], ["O", 0.5758, 0.0711, 0.1357], ["O", 0.5583, 0.4161, 0.4451], ["O", 0.4531, 0.8987, 0.1889], ["Al", 0.9621, 0.7716, 0.5059], ["La", 0.6012, 0.2113, 0.9959], ["O", 0.393, 0.1854, 0.9663], ["O", 0.2215, 0.9525, 0.3167], ["Al", 0.5314, 0.9509, 0.0402], ["O", 0.0101, 0.2334, 0.9147], ["O", 0.4759, 0.5026, 0.2713], ["O", 0.303, 0.715, 0.3954], ["O", 0.61, 0.0074, 0.9136], ["O", 0.4213, 0.2541, 0.6323], ["O", 0.2711, 0.1013, 0.528], ["Al", 0.8875, 0.8841, 0.2604], ["O", 0.2689, 0.4261, 0.6077], ["Al", 0.5328, 0.4818, 0.1273], ["Al", 0.685, 0.3345, 0.4815], ["Al", 0.1362, 0.2258, 0.8201], ["O", 0.8194, 0.2614, 0.2365], ["O", 0.8271, 0.7555, 0.1908], ["La", 0.994, 0.6266, 0.1246], ["O", 0.3613, 0.5266, 0.7951], ["O", 0.8054, 0.5838, 0.9731], ["Al", 0.0358, 0.2869, 0.0858], ["O", 0.0036, 0.1437, 0.1407], ["Al", 0.2807, 0.6171, 0.2695], ["Al", 0.7642, 0.0742, 0.4144], ["O", 0.3978, 0.0166, 0.7374], ["O", 0.8021, 0.1391, 0.0106], ["O", 0.4725, 0.8715, 0.5344], ["O", 0.8176, 0.023, 0.2593], ["Al", 0.112, 0.0514, 0.2115], ["O", 0.1747, 0.1722, 0.2962], ["Al", 0.6793, 0.6901, 0.9787], ["O", 0.6347, 0.9744, 0.3758], ["Al", 0.8785, 0.9823, 0.6513], ["O", 0.8379, 0.0264, 0.7998], ["Al", 0.1587, 0.3302, 0.3417], ["Al", 0.2732, 0.2679, 0.5748], ["O", 0.8781, 0.4799, 0.7763], ["O", 0.4296, 0.0903, 0.3543], ["O", 0.6621, 0.1908, 0.4465], ["O", 0.1034, 0.8242, 0.4912], ["Al", 0.9301, 0.2859, 0.3597], ["Al", 0.7204, 0.6578, 0.2487], ["O", 0.3033, 0.3002, 0.4179], ["O", 0.6554, 0.3871, 0.1055], ["O", 0.0129, 0.0441, 0.6162], ["O", 0.1989, 0.0855, 0.8417], ["O", 0.0568, 0.3061, 0.4612], ["Al", 0.5282, 0.0109, 0.272], ["La", 0.67, 0.8194, 0.5084], ["O", 0.7675, 0.3077, 0.865], ["O", 0.2499, 0.4649, 0.2877], ["O", 0.901, 0.2344, 0.6927], ["O", 0.7619, 0.0042, 0.5564], ["O", 0.5636, 0.6344, 0.8847], ["O", 0.6867, 0.3713, 0.6326], ["O", 0.3716, 0.6813, 0.1599], ["La", 0.2561, 0.8549, 0.09], ["O", 0.5807, 0.7195, 0.3086], ["O", 0.1707, 0.5381, 0.0195], ["Al", 0.8107, 0.3538, 0.7157], ["Al", 0.3103, 0.1949, 0.1022], ["Al", 0.3476, 0.0684, 0.8747], ["O", 0.8676, 0.8377, 0.4053], ["O", 0.0602, 0.7375, 0.9602], ["O", 0.4142, 0.4716, 0.0199], ["O", 0.8279, 0.3864, 0.4359], ["O", 0.235, 0.0583, 0.1095], ["O", 0.9099, 0.8244, 0.6468], ["Al", 0.0044, 0.197, 0.5737], ["Al", 0.4208, 0.5932, 0.9176], ["Al", 0.3829, 0.745, 0.5254], ["Al", 0.5089, 0.7508, 0.1751], ["O", 0.5852, 0.805, 0.045], ["O", 0.6498, 0.8666, 0.7157], ["O", 0.4881, 0.6282, 0.5255], ["La", 0.4813, 0.4426, 0.6471], ["O", 0.0296, 0.9152, 0.2058], ["O", 0.4075, 0.2853, 0.1855], ["O", 0.7741, 0.7958, 0.9036], ["O", 0.3923, 0.9431, 0.9604], ["O", 0.1232, 0.59, 0.7773], ["O", 0.9023, 0.1562, 0.4405], ["O", 0.305, 0.7748, 0.6554], ["Al", 0.5555, 0.5693, 0.3976], ["Al", 0.1759, 0.6487, 0.9088], ["Al", 0.3869, 0.3751, 0.3098], ["Al", 0.2226, 0.4771, 0.7413], ["O", 0.3169, 0.7118, 0.9259], ["O", 0.1488, 0.7058, 0.2425], ["O", 0.1392, 0.2348, 0.6638], ["O", 0.2135, 0.3615, 0.8511], ["O", 0.8313, 0.5288, 0.2452], ["O", 0.7122, 0.6036, 0.4093], ["O", 0.6232, 0.6132, 0.1237], ["Al", 0.178, 0.8107, 0.3614], ["Al", 0.2595, 0.4151, 0.9934], ["O", 0.9448, 0.62, 0.4889], ["O", 0.0303, 0.354, 0.2452], ["Al", 0.8715, 0.1714, 0.8686], ["La", 0.4614, 0.8273, 0.778], ["Al", 0.7988, 0.3958, 0.1661], ["Al", 0.2803, 0.0891, 0.3753], ["La", 0.1948, 0.9608, 0.6502], ["La", 0.9217, 0.6846, 0.7999], ["O", 0.9131, 0.3956, 0.0528], ["O", 0.1941, 0.2995, 0.0728]]}, "structure_after_r2scan": {"lattice_angstrom": [[11.23, -0.258, -0.008], [-0.258, 11.394, -0.284], [-0.008, -0.284, 11.431]], "sites_fractional": [["La", 0.5032, 0.085, 0.5539], ["Al", 0.8413, 0.1258, 0.1505], ["Al", 0.8386, 0.4411, 0.9228], ["Al", 0.8471, 0.5387, 0.4092], ["Al", 0.7276, 0.9176, 0.8409], ["O", 0.5838, 0.0712, 0.1359], ["O", 0.5435, 0.4121, 0.4381], ["O", 0.459, 0.896, 0.1865], ["Al", 0.9614, 0.7787, 0.505], ["La", 0.6012, 0.2053, 0.9927], ["O", 0.3915, 0.191, 0.9668], ["O", 0.2389, 0.9357, 0.3167], ["Al", 0.5346, 0.944, 0.0418], ["O", 0.0095, 0.2371, 0.9115], ["O", 0.4741, 0.5098, 0.2731], ["O", 0.3035, 0.7053, 0.4024], ["O", 0.6124, 0.9907, 0.9129], ["O", 0.4282, 0.2605, 0.6355], ["O", 0.2771, 0.0974, 0.5266], ["Al", 0.8887, 0.8866, 0.2581], ["O", 0.2768, 0.4253, 0.6078], ["Al", 0.5254, 0.4703, 0.1302], ["Al", 0.6759, 0.3379, 0.4757], ["Al", 0.1348, 0.2245, 0.8157], ["O", 0.8152, 0.2601, 0.2327], ["O", 0.8245, 0.7553, 0.1871], ["La", 0.9896, 0.6345, 0.1171], ["O", 0.3585, 0.532, 0.7994], ["O", 0.8111, 0.5846, 0.9757], ["Al", 0.034, 0.2899, 0.0852], ["O", 0.9966, 0.1442, 0.1272], ["Al", 0.2798, 0.6085, 0.2724], ["Al", 0.7607, 0.0752, 0.4147], ["O", 0.3966, 0.0194, 0.7438], ["O", 0.7978, 0.1416, 0.0061], ["O", 0.4695, 0.8731, 0.5401], ["O", 0.8173, 0.0212, 0.2546], ["Al", 0.1007, 0.0606, 0.1967], ["O", 0.159, 0.1594, 0.309], ["Al", 0.6847, 0.6872, 0.9791], ["O", 0.631, 0.9745, 0.375], ["Al", 0.8773, 0.9868, 0.6487], ["O", 0.8389, 0.0274, 0.798], ["Al", 0.1594, 0.3275, 0.3479], ["Al", 0.2798, 0.2668, 0.5748], ["O", 0.8775, 0.4789, 0.7787], ["O", 0.4297, 0.0965, 0.3491], ["O", 0.6592, 0.1912, 0.4441], ["O", 0.1085, 0.826, 0.4931], ["Al", 0.9268, 0.2887, 0.3598], ["Al", 0.7188, 0.6552, 0.2469], ["O", 0.3033, 0.2919, 0.4184], ["O", 0.6542, 0.3847, 0.1046], ["O", 0.0125, 0.0475, 0.6053], ["O", 0.1925, 0.0863, 0.8404], ["O", 0.0535, 0.3153, 0.4652], ["Al", 0.5303, 0.0159, 0.2706], ["La", 0.6667, 0.8212, 0.5059], ["O", 0.7651, 0.3045, 0.8602], ["O", 0.2541, 0.4581, 0.3012], ["O", 0.899, 0.2351, 0.6862], ["O", 0.7579, 0.01, 0.5572], ["O", 0.5721, 0.6255, 0.8783], ["O", 0.6862, 0.377, 0.6274], ["O", 0.3673, 0.6788, 0.1658], ["La", 0.2574, 0.8553, 0.1037], ["O", 0.584, 0.7224, 0.3098], ["O", 0.1671, 0.5395, 0.0176], ["Al", 0.8086, 0.351, 0.7116], ["Al", 0.3132, 0.2058, 0.1023], ["Al", 0.3404, 0.0664, 0.8812], ["O", 0.8727, 0.842, 0.4022], ["O", 0.0695, 0.7402, 0.9581], ["O", 0.4121, 0.4724, 0.0179], ["O", 0.821, 0.3902, 0.4283], ["O", 0.2365, 0.0672, 0.1144], ["O", 0.9101, 0.8311, 0.6464], ["Al", 0.0034, 0.1996, 0.5678], ["Al", 0.4273, 0.5958, 0.9234], ["Al", 0.3799, 0.7421, 0.5334], ["Al", 0.5108, 0.7463, 0.176], ["O", 0.5864, 0.7986, 0.045], ["O", 0.6557, 0.8522, 0.7151], ["O", 0.4909, 0.633, 0.5305], ["La", 0.4858, 0.4551, 0.6558], ["O", 0.031, 0.9175, 0.1969], ["O", 0.4171, 0.2978, 0.1871], ["O", 0.7834, 0.7931, 0.9046], ["O", 0.3898, 0.9484, 0.9658], ["O", 0.1227, 0.5842, 0.7778], ["O", 0.8995, 0.1595, 0.4364], ["O", 0.3002, 0.7739, 0.6615], ["Al", 0.5515, 0.5735, 0.3988], ["Al", 0.1819, 0.6472, 0.9092], ["Al", 0.3987, 0.3752, 0.3263], ["Al", 0.2209, 0.4732, 0.74], ["O", 0.3261, 0.7133, 0.9342], ["O", 0.1461, 0.6964, 0.2492], ["O", 0.1427, 0.2347, 0.6605], ["O", 0.2138, 0.3616, 0.8491], ["O", 0.832, 0.5312, 0.2451], ["O", 0.7087, 0.6024, 0.4077], ["O", 0.619, 0.6084, 0.1218], ["Al", 0.1874, 0.802, 0.3674], ["Al", 0.2559, 0.4189, 0.9918], ["O", 0.9398, 0.6267, 0.4954], ["O", 0.0321, 0.3473, 0.2476], ["Al", 0.8682, 0.1735, 0.8674], ["La", 0.4613, 0.8322, 0.7824], ["Al", 0.7987, 0.3933, 0.1666], ["Al", 0.2775, 0.0831, 0.3719], ["La", 0.1939, 0.9633, 0.6494], ["La", 0.927, 0.6841, 0.7928], ["O", 0.9132, 0.3973, 0.0534], ["O", 0.1956, 0.3038, 0.0739]]}, "run_times": ["r²SCAN and HSE06 on the channel's crystal in our DFT code (8 atoms): 8 s on 16 vCPUs (Intel Xeon).", "melt and quench of the insulator on the channel with PET-MAD, 10 runs (290 atoms): 1,241 to 2,202 s each on 16 vCPUs (AMD EPYC).", "r²SCAN relaxation of the stack in our DFT code, 10 runs (386 atoms): 205 to 325 s each on 16 vCPUs (AMD EPYC, Intel Xeon).", "melt, quench and vibrations of the glass with PET-MAD, on its energy's gradient, 6 runs (115 atoms): 4,424 to 4,764 s each on 4 vCPUs (AMD EPYC).", "r²SCAN relaxation of the glass in our DFT code, 6 runs (115 atoms): 152 to 346 s each on 16 vCPUs (Intel Xeon).", "levels of the glass in our DFT code, once with HSE06 and twice with dielectric-dependent PBE0, 6 runs (115 atoms): 181 to 581 s each on 16 vCPUs (AMD EPYC, Intel Xeon)."]}